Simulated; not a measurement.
{"formula": "Cu3V4S8", "space_group": "Cm", "property": "refractive index and optical absorption", "method": {"name": "r²SCAN by independent particles, moved to HSE06's gap, without excitons, local fields, phonons or spin–orbit coupling", "program": "dft"}, "notes": ["HSE06 can open a false gap in a magnetic chalcogenide, pnictide or intermetallic compound of V, Cr, Fe, Co or Ni that is really a metal, or make a real gap far too wide: in one of our tests three times the measured one.", "The remaining notes are on the crystal's structure and ground state.", "r²SCAN can choose the wrong magnetic order, or give one to a crystal that really has none."], "caution": "Some of these results are doubtful; see the notes after them.", "values": {"refractive_index_at_589_nm": null, "onset_of_direct_absorption_at_1_per_μm_eV": null}, "structure": {"cell": {"a": 11.951, "b": 6.956, "c": 7.285, "beta": 123.43}, "sites": [["Cu", "2a", 0, 0, 0], ["Cu", "4b", 0.2441, 0.2418, -0.0059], ["V", "2a", 0.3618, 0, 0.5716], ["V", "2a", 0.8352, 0, 0.566], ["V", "4b", 0.1077, 0.274, 0.5601], ["S", "2a", 0.0906, 0, 0.7832], ["S", "2a", 0.1192, 0, 0.3619], ["S", "2a", 0.6036, 0, 0.3203], ["S", "2a", 0.6008, 0, 0.8122], ["S", "4b", 0.3498, 0.2502, 0.8064], ["S", "4b", 0.3648, 0.2516, 0.3548]], "relaxed_in": "r²SCAN", "starting_structure": "a measured one from the Crystallography Open Database"}, "ground_state": {"method": "r²SCAN", "program": "dft", "energy_above_hull_meV_per_atom": 73, "magnetic_order": "antiferromagnetic", "kind_of_order_is_decided_in_this_method": false}, "notes_on_the_results": {"notes": ["The unshifted direct gap is under 0.15 eV. The dipoles grow as one over that gap, and a shift doesn't shrink them, so the absorption near the edge can be far too high. So none of the figures in these notes is given as a value.", "Optical spectrum by independent particles, in the DFT code with r²SCAN, without excitons, local fields, phonons or spin–orbit coupling. Every transition is moved up by 0.57 eV, which makes the least direct gap 0.69 eV, as in HSE06. That is also its band gap, to within 0.02 eV.", "The transition across r²SCAN's least direct gap is weak: its Kane energy 2|p|²/m is 0.04 eV, as a mean over polarisations. The first one at that point whose mean Kane energy is 1 eV or more lies 3.04 eV higher. But absorption is strong just above that gap, from transitions at other k-points, so this one doesn't describe the edge, which is given no Kane energy.", "Averaged over polarisations, absorption reaches 1 per μm (10⁴ cm⁻¹) at 0.69 eV, which is 0.01 eV above the band gap of 0.68 eV, and 10 per μm at 0.78 eV. At 589 nm (2.10 eV) it is 30 per μm.", "The polarisations' onsets lie close together: their spread, from where one reaches 1 per μm to where all do, is 0.05 eV.", "Up to 8 eV, the mean ε₂ has peaks of 20 at 0.9 eV and 9.1 at 4.2 eV.", "With the ions held, the mean permittivity is 19.20 in the static limit, for a long-wave index of 4.38 and a birefringence of 0.239. At 589 nm the mean refractive index is 3.09 (2.85 along b, 3.13 at 13° from c and 3.28 at 46° from a), with a birefringence of 0.432. That photon's energy lies above the direct gap, so the index there is the real part of a complex one, and can change fast with the wavelength. The mean index doesn't rise from 656 nm to 486, where it is 3.11 and 2.84, so it has no Abbe number.", "Sunlight (AM1.5G) offers 61.0 mA/cm² above the band gap of 0.68 eV, of which a film 500 nm thick on a mirror, with no reflection at its front, absorbs 60.6. With only the radiative loss of a perfect absorber with that gap, the film's efficiency would be 22.7%.", "The shift exceeds the gap that it corrects, so the strength of the absorption near the edge is uncertain. In a magnet one shift for all transitions is crude, and those within an ion's own shell, which colour many such crystals, are missing.", "The remaining notes are on the crystal's structure and ground state.", "Its volume ends 5% larger than in the measured structure from which it began, which is beyond the usual error.", "The magnetic order is undecided, since the lowest states are too close to rank with confidence.", "Against the structure on which the magnetic orders were first compared, the lowest one's relaxation shifts atoms by up to 0.12 Å.", "Calculated moments can open a gap as narrow as this crystal's in one that is really a metal, as r²SCAN's do in TaSe₂, though a real gap may also be wider."], "on_the_method": {"known_error": "Our tests don't cover a spectrum that fails its checks."}}, "run_times": {"this_property": ["HSE06 single point with band energies, 3 runs (30 atoms, 18 k-points, spin-polarised): from 18 min (bands at 7 k-points) to 22 min (bands at 5 k-points) on 32 vCPUs (AMD EPYC), summing to 62 min.", "PBEsol+U single point, 6 runs (30 atoms, 9 k-points, spin-polarised): 73 s to 2.3 min each on 4 vCPUs (AMD EPYC), summing to 12 min.", "PBEsol+U search for the lowest filling of the orbitals (30 atoms, 9 k-points, spin-polarised, light settings): 15 min on 4 vCPUs (AMD EPYC).", "r²SCAN single point with independent-particle optics, 2 runs (30 atoms, 192 k-points, spin-polarised): 9.8 min (1 k-point for the optics, 76 empty bands) and 1.9 h (142 empty bands) on 16 vCPUs.", "Together these used 67 vCPU-hours."]}}